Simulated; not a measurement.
{"formula": "W2B", "space_group": "I4/mcm", "property": "phonon-limited electrical resistivity", "method": {"name": "An attempt at harmonic phonons and their coupling to the electrons by linear response in PBEsol, with spin–orbit coupling", "program": "dft", "known_error": "In our tests on 16 heavy metals it gave 0.6 to 1.3 times the measured resistivities, and typically 0.85 times."}, "notes": ["The second relaxation has no spin–orbit coupling.", "It's in PBEsol since the DFT code's linear response in r²SCAN doesn't take spin–orbit coupling."], "structure": {"cell": {"a": 5.561, "c": 4.758}, "sites": [["W", "8h", 0.1699, 0.6699, 0], ["B", "4a", 0, 0, 0.25]], "relaxed_in": "r²SCAN", "starting_structure": "a measured one from the Crystallography Open Database"}, "values": {"resistivity_300K_microohm_cm": null}, "ground_state": {"method": "r²SCAN", "program": "dft", "energy_above_hull_meV_per_atom": 0, "magnetic_order": "none"}, "notes_on_the_results": {"notes": ["No value is given. In PBEsol it has an imaginary harmonic phonon, of 7.4i meV at Γ. The crystal may distort, or be held by its atoms' own motion, or the functional may be wrong. In that phonon, B has 84% of the atoms' mean square displacement and W 16%. That displacement is 84% along c and 16% in the plane of a and b. Of the mean square motion between B and its nearest neighbours (W and B), 51% is along the bonds and the rest across them. The run stops at the first phonon past about 2.5i meV, so any that it hadn't reached may be more strongly imaginary. For the linear response, the crystal was first relaxed again in PBEsol, where its volume is 1.1% smaller."]}, "run_times": {"this_property": ["PBEsol single point, 2 runs (6 atoms): 4 s (5×5×5 k-mesh) and 7 s (11×11×11 k-mesh) on 4 vCPUs (AMD EPYC).", "PBEsol relaxation, 2 runs (6 atoms): 9 s (8×8×8 k-mesh, 6 steps) and 12 s (11×11×11 k-mesh, 5 steps) on 4 vCPUs (AMD EPYC).", "PBEsol+SOC DFPT electron–phonon coupling with its ground state, Boltzmann resistivity and Eliashberg equations, stopped early after an imaginary phonon (6 atoms, 6×6×6 k-mesh, 3×3×3 q-mesh): 40 s on 60 vCPUs (Intel Xeon).", "Together these used 42 vCPU-minutes."]}}